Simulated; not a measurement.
{"formula": "BiNb3(PO4)6", "space_group": "R3", "property": "electric field gradients and quadrupole couplings", "method": {"name": "r²SCAN", "program": "dft", "known_error": "In our tests on 74 crystals, 83 quadrupole couplings of various elements lay typically 10% from the measured ones, and within 25% four times in five, though small ones can be far off."}, "notes": ["The gradients are for atoms at rest. Vzz is the tensor's principal value of largest size. A coupling is the size of eQVzz/h, for the isotope's tabulated quadrupole moment Q (Stone, IAEA, INDC(NDS)-0833, 2021, and for Bi arXiv:2503.19488). A site's number counts its element's sites in the structure's order. The gradients are calculated with harder PAW data than usual, which can change the gradients at elements other than Bi by about a tenth.", "Spin–orbit coupling is left out, which can move the gradients at and beside Bi. In our tests it moved some heavy elements' by next to nothing, and Bi's in Bi₂Se₃ by over half."], "structure": {"cell": {"a": 8.758, "c": 22.459}, "sites": [["Bi", "3a", 0, 0, -0.0001], ["Nb", "3a", 0, 0, 0.2231], ["Nb", "3a", 0, 0, 0.5047], ["Nb", "3a", 0, 0, 0.7228], ["P", "9b", 0.0457, 0.3791, 0.7817], ["P", "9b", 0.0783, 0.6922, 0.2803], ["O", "9b", 0.0231, 0.2037, 0.4608], ["O", "9b", 0.021, 0.8328, 0.2747], ["O", "9b", 0.0599, 0.2111, 0.7702], ["O", "9b", 0.0666, 0.2326, 0.0628], ["O", "9b", 0.1579, 0.7494, 0.6148], ["O", "9b", 0.1577, 0.4712, 0.8376], ["O", "9b", 0.1907, 0.7202, 0.2248], ["O", "9b", 0.1959, 0.7358, 0.3363]], "relaxed_in": "r²SCAN", "starting_structure": "a guess, made by putting other elements into another crystal's structure, and relaxing or resizing it with learned potentials"}, "values": {"sites": {"Bi": {"Vzz_1e21_V_per_m2": 1.83, "asymmetry": 0.0, "Vzz_axis": "along c", "isotope": "209Bi", "quadrupole_coupling_size_MHz": 18.6, "highest_NQR_line_MHz": 3.11}, "Nb1": {"Vzz_1e21_V_per_m2": -0.99, "asymmetry": 0.0, "isotope": "93Nb", "quadrupole_coupling_size_MHz": 7.62, "highest_NQR_line_MHz": 1.27}, "Nb2": {"Vzz_1e21_V_per_m2": 3.01, "asymmetry": 0.0, "isotope": "93Nb", "quadrupole_coupling_size_MHz": 23.3, "highest_NQR_line_MHz": 3.88}, "Nb3": {"Vzz_1e21_V_per_m2": 1.66, "asymmetry": 0.0, "isotope": "93Nb", "quadrupole_coupling_size_MHz": 12.8, "highest_NQR_line_MHz": 2.14}, "P1": {"Vzz_1e21_V_per_m2": -3.21, "asymmetry": 0.28}, "P2": {"Vzz_1e21_V_per_m2": -3.42, "asymmetry": 0.27}, "O1": {"Vzz_1e21_V_per_m2": 9.16, "asymmetry": 0.06, "isotope": "17O", "quadrupole_coupling_size_MHz": 5.67, "highest_NQR_line_MHz": 1.7}, "O2": {"Vzz_1e21_V_per_m2": 9.16, "asymmetry": 0.07, "isotope": "17O", "quadrupole_coupling_size_MHz": 5.67, "highest_NQR_line_MHz": 1.7}, "O3": {"Vzz_1e21_V_per_m2": 9.39, "asymmetry": 0.05, "isotope": "17O", "quadrupole_coupling_size_MHz": 5.81, "highest_NQR_line_MHz": 1.74}, "O4": {"Vzz_1e21_V_per_m2": 9.15, "asymmetry": 0.17, "isotope": "17O", "quadrupole_coupling_size_MHz": 5.67, "highest_NQR_line_MHz": 1.69}, "O5": {"Vzz_1e21_V_per_m2": 8.61, "asymmetry": 0.23, "isotope": "17O", "quadrupole_coupling_size_MHz": 5.33, "highest_NQR_line_MHz": 1.58}, "O6": {"Vzz_1e21_V_per_m2": 9.9, "asymmetry": 0.05, "isotope": "17O", "quadrupole_coupling_size_MHz": 6.13, "highest_NQR_line_MHz": 1.84}, "O7": {"Vzz_1e21_V_per_m2": 9.56, "asymmetry": 0.18, "isotope": "17O", "quadrupole_coupling_size_MHz": 5.92, "highest_NQR_line_MHz": 1.76}, "O8": {"Vzz_1e21_V_per_m2": 9.64, "asymmetry": 0.14, "isotope": "17O", "quadrupole_coupling_size_MHz": 5.96, "highest_NQR_line_MHz": 1.78}}}, "ground_state": {"method": "r²SCAN", "program": "dft", "energy_above_hull_meV_per_atom": 0, "magnetic_order": "none"}, "notes_on_the_results": {"notes": ["By Löwdin's projections, Bi's p orbital along the axis of Vzz holds 0.44 electrons, and the two across it 0.44 each on average. These counts move charge from anions to cations, so they compare only between sites with like neighbours, and to about 0.03 electron. In our tests an imbalance of under 0.2 electron followed the gradient poorly.", "The remaining notes are on the crystal's structure and ground state.", "Without spin–orbit coupling, a wide gap in r²SCAN of an oxide of Bi is typically within about 10% of the measured edge of absorption."]}, "run_times": {"this_property": ["r²SCAN single point with electric field gradients (34 atoms, 98 k-points, 800 eV cutoff): 31 s on 16 vCPUs (AMD EPYC).", "r²SCAN single point (34 atoms, 98 k-points): 25 s on 16 vCPUs (AMD EPYC).", "Together these used 15 vCPU-minutes."]}}